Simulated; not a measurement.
{"formula": "ZnSnP2", "space_group": "I-42d", "property": "Pockels effect", "method": {"name": "r²SCAN perturbation theory for χ⁽²⁾, the Raman tensors, the Born charges and the vibrations at Γ, in a clamped cell at 0 K and at low optical frequency", "program": "The DFT code, with our own scripts for combining those by Veithen, Gonze and Ghosez's formula", "known_error": "In our tests on three crystals whose gaps in r²SCAN are under 1.5 eV, CdSe's r was 0.9 times the measured one, GaAs's 1.4 times, and CuCl's had the wrong sign."}, "notes": ["r is in Voigt's notation, with x, y and z along a, b and c. Symmetry gives the entries that aren't listed, and all change sign in the inverted crystal.", "Each largest value is over all polarisations of the light and directions of the field. The field's sense, which isn't given, is the one that makes r positive, and its parts' signs follow that.", "A field E changes the refractive index n by −n³rE/2.", "The values leave out spin–orbit coupling.", "The remaining notes are on the crystal's structure and ground state.", "The gap in r²SCAN is typically 20 to 30% too narrow, by our tests."], "values": {"largest_r_pm_per_V": 2.88, "largest_n3r_pm_per_V": 98.8, "largest_n3r_over_the_permittivity_along_the_field_pm_per_V": 7.71, "of_the_largest_r": {"light_polarised": "at θ = 56° from z and φ = 45° from x", "field": "at θ = 53° from z and φ = 45° from x", "electrons_part_pm_per_V": 3.46, "ions_part_pm_per_V": -0.59, "clamped_permittivity_along_the_field": 12.8, "vibrations_that_give_most": [{"frequency_cm-1": 324, "part_pm_per_V": -0.21, "kinetic_energy": "81% on P and 14% on Sn"}, {"frequency_cm-1": 335, "part_pm_per_V": -0.16, "kinetic_energy": "86% on P and 14% on Sn"}, {"frequency_cm-1": 314, "part_pm_per_V": -0.16, "kinetic_energy": "73% on P and 18% on Zn"}]}, "r_pm_per_V": {"r63": -2.54, "r41": -2.46}, "electrons_parts_pm_per_V": {"r63": -3.0, "r41": -3.0}, "ions_parts_pm_per_V": {"r63": 0.46, "r41": 0.53}, "refractive_indices_for_light_polarised": {"across c": 3.249, "along c": 3.253}}, "structure": {"cell": {"a": 5.651, "c": 11.324}, "sites": [["Zn", "4a", 0, 0, 0], ["Sn", "4b", 0, 0, 0.5], ["P", "8d", 0.2283, 0.25, 0.125]], "relaxed_in": "r²SCAN", "starting_structure": "a calculated one from the Materials Project"}, "ground_state": {"method": "r²SCAN", "program": "dft", "energy_above_hull_meV_per_atom": 0, "magnetic_order": "none"}, "notes_on_the_results": {"notes": ["The electrons' response keeps r²SCAN's own gap, which is about 1.3 eV on its k-mesh, though a mesh can miss the band edges. The cell is clamped, as above its acoustic resonances, so the part that a piezoelectric strain adds is left out.", "The product n³r is largest for about the same light and field as r.", "The ratio of n³r to the clamped permittivity along the field is largest for about the same light and field as r."]}, "run_times": {"this_property": ["r²SCAN DFPT Raman tensors and χ⁽²⁾ with their ground state, 2 runs (8 atoms): 12 min (4×4×4 k-mesh, 8×8×8 k-mesh for the field's response in a reduced basis) and 35 min (6×6×6 k-mesh, 1,200-point k-mesh for the field's response in a reduced basis) on 16 vCPUs (AMD EPYC).", "r²SCAN DFPT Γ-point phonons, permittivity and Born charges with their ground state (8 atoms, 147 k-points, 256-point k-mesh for the field's response in a reduced basis): 2.8 min on 16 vCPUs (AMD EPYC).", "r²SCAN DFPT permittivity and Born charges with their ground state (8 atoms, 600 k-points, 1,152-point k-mesh for the field's response in a reduced basis): 11 min on 16 vCPUs (Intel Xeon).", "Together these used 16 vCPU-hours."]}}